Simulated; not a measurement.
{"formula": "In2HfO5", "space_group": "Pnma", "property": "band gap under pressure", "method": {"name": "r²SCAN, from cells of slightly less and more volume with the shape and atoms relaxed, at 0 K", "program": "dft", "known_error": "In our tests of r²SCAN on nine mostly stiff crystals without moments, the gap's dE/d ln V was on average 1.0 eV from the measured one and its dE/dP 7 meV per GPa, though a soft crystal's error per GPa can be many times that."}, "notes": ["The slopes leave out spin–orbit coupling, which can change them.", "The remaining notes are on the crystal's structure and ground state.", "The gap of an oxide of Zn, Cd, In or tetravalent Sn in r²SCAN is often half the real one."], "caution": "Some of these results are doubtful; see the notes after them.", "values": {"gap_slope_with_pressure_meV_per_GPa": 27.7, "gap_slope_with_log_volume_eV": -4.44, "least_direct_gap_slope_with_log_volume_eV": null, "hydrostatic_bulk_modulus_GPa": 160}, "structure": {"cell": {"a": 7.367, "b": 3.629, "c": 15.323}, "sites": [["In", "4c", 0.0967, 0.25, 0.0859], ["In", "4c", 0.1698, 0.25, 0.7408], ["Hf", "4c", 0.1123, 0.25, 0.4231], ["O", "4c", 0.2643, 0.25, 0.3173], ["O", "4c", 0.3576, 0.25, 0.5012], ["O", "4c", 0.3711, 0.25, 0.15], ["O", "4c", 0.408, 0.25, 0.9668], ["O", "4c", 0.4316, 0.25, 0.6787]], "relaxed_in": "r²SCAN", "starting_structure": "a calculated one from the Alexandria database"}, "ground_state": {"method": "r²SCAN", "program": "dft", "energy_above_hull_meV_per_atom": 109, "band_gap_eV": 2.2, "band_gap_with_spin_orbit_eV": 2.2, "magnetic_order": "none"}, "notes_on_the_results": {"notes": ["With 2% less and more volume (steps of 0.02 in ln V), and the shape and atoms relaxed, the pressure changes by +3.30 and −3.11 GPa, which is a bulk modulus of 160 GPa. Each 1% of volume changes a by 0.40%, b by 0.25% and c by 0.34%.", "The r²SCAN gap changes by +89 meV when squeezed and by −88 meV when stretched, so dE/d ln V is −4.44 eV and dE/dP is 27.7 meV per GPa.", "The least direct gap changes by +83 meV when squeezed and by −94 meV when stretched. Those make no single slope. The squeezed side alone gives a dE/d ln V of −4.15 eV and the stretched side −4.69, and neither counts as a result."]}, "run_times": {"this_property": ["r²SCAN relaxation in a fixed cell, 8 runs (32 atoms, 96 k-points): from 26 s (3 steps) to 46 s (5 steps) on 16 vCPUs (AMD EPYC), summing to 4.9 min.", "r²SCAN single point with band energies, 3 runs (32 atoms, 30 k-points): from 15 s (bands at 41 k-points) to 16 s (bands at 36 k-points) on 16 vCPUs (AMD EPYC), summing to 47 s.", "Together these used 91 vCPU-minutes."]}}